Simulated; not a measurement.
{"formula": "CaRh6SbAs3", "space_group": "P-6m2", "property": "plasma frequency and Fermi velocity", "method": {"name": "r²SCAN", "program": "The DFT code and BoltzTraP2 26.3.1", "known_error": "In our tests on 28 metals, its plasma frequencies missed the measured ones by 13% in the median and were mostly too high, most of all in the magnets Fe and FeSn, at 1.7 and 2.6 times the measured."}, "notes": ["BoltzTraP2 interpolated the bands from 666 irreducible k-points. The sums over the Fermi surface are at 300 K, without spin–orbit coupling. The plasma frequency is Drude's, unscreened. All electrons are taken to have one mean free path λ, which isn't calculated. Correlations that make electrons heavier are left out."], "structure": {"cell": {"a": 7.366, "c": 3.799}, "sites": [["Ca", "1a", 0, 0, 0], ["Rh", "3j", 0.5396, 0.4604, 0], ["Rh", "3k", 0.1931, 0.8069, 0.5], ["Sb", "1c", "1/3", "2/3", 0], ["As", "3k", 0.8113, 0.1887, 0.5]], "relaxed_in": "r²SCAN", "starting_structure": "a calculated one from the Open Quantum Materials Database"}, "values": {"plasma_frequency_eV": 2.8, "rms_fermi_velocity_1e5_m_per_s": 3.24, "resistivity_times_mean_free_path_1e-16_ohm_m2": 21.6, "lowest_plasma_frequency_eV": 2.74, "highest_plasma_frequency_eV": 2.9, "resistivity_times_mean_free_path_along_best_axis_1e-16_ohm_m2": 19.2, "resistivity_times_mean_free_path_along_worst_axis_1e-16_ohm_m2": 23.0}, "ground_state": {"method": "r²SCAN", "program": "dft", "energy_above_hull_meV_per_atom": 36, "magnetic_order": "none"}, "notes_on_the_results": {"notes": ["The plasma frequency is 2.74 eV in the ab plane and 2.90 along c, with a root mean square of 2.80. On their own k-mesh, these sums have 0.46 states per eV and atom at the Fermi level.", "The resistivity times λ is 23.0 × 10⁻¹⁶ Ω m² in the ab plane and 19.2 along c, with a harmonic mean of 21.6."]}, "run_times": {"this_property": ["r²SCAN single point with band energies (11 atoms, 297 k-points, bands at 56 k-points): 37 s on 4 vCPUs (AMD EPYC).", "r²SCAN single point with band energies, 6 runs (11 atoms, 297 k-points): from 16 s (bands at 108 k-points) to 49 s (bands at 666 k-points) on 16 vCPUs (AMD EPYC), summing to 3.0 min.", "BoltzTraP2, band interpolation and Boltzmann transport, 4 runs (11 atoms): from 3 s (4 bands, 56 irreducible k-points) to 7 s (5 bands, 666 irreducible k-points) on 4 vCPUs (AMD EPYC), summing to 16 s.", "Together these used 51 vCPU-minutes."]}}